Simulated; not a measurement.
{"formula": "C28H16Cu2F8N2O10", "space_group": "P-1", "property": "orbital make-up of the electronic states", "method": {"name": "r²SCAN+rVV10, with Löwdin's projections of the states", "program": "our DFT code", "known_error": "In our tests on 61 crystals, our DFT code and VASP agreed within 0.05 eV on a centre and 1 point on a share nine times in ten, but another choice of orbitals often changes a share by 10 to 60% of itself, and typically moves a centre by 0.1 eV, or by 0.3 for an early metal's d and 0.7 for a metal's p."}, "notes": ["Our DFT code projects the states on free atoms' orbitals, made orthogonal by Löwdin's method, and our own script averages over energy, so counts and shares are approximate.", "A shell's centre is the mean energy of the middle 80% of its filled states, over all its element's atoms, and its marks are the means around their 10% and 90% points. Its count includes its share of the bonds, so a formally empty shell has one too.", "Energies are from the valence-band top, and states are counted down to −12 eV. A shell may have gaps between its marks, so its centre is a mean and needn't be a level. Weight in a distant band can pull a mark far out, and the centre too.", "The shares of the highest filled and the lowest empty state are means over any states that are degenerate with them. Those within 0.3 eV can differ, since a flatter band nearby can outweigh that state.", "The rest of the states lies in shells that aren't named, such as most elements' outer s, or in no orbital, as between the atoms. Most metals' empty p shells aren't projected on, so their neighbours' counts and shares take in part of that weight.", "The remaining notes are on the crystal's structure and ground state.", "r²SCAN binds monovalent Cu in oxides too weakly against divalent Cu and the metal, by about 0.1 eV for each Cu atom in our test against measurement. So it makes Cu₂O unstable against CuO and Cu, though the real one is stable.", "Without a U, the gap in r²SCAN+rVV10 of a compound with moments on an open d shell can be several times too narrow.", "r²SCAN+rVV10 can choose the wrong magnetic order, or give one to a crystal that really has none."], "caution": "Some of these results are doubtful; see the notes after them.", "structure": {"cell": {"a": 7.213, "b": 8.361, "c": 11.758, "alpha": 100.68, "beta": 99.96, "gamma": 105.11}, "sites": [["N", "2i", 0.1335, 0.2524, 0.3117], ["H", "2i", 0.051, 0.9739, 0.8019], ["H", "2i", 0.0825, 0.8539, 0.9795], ["H", "2i", 0.047, 0.8376, 0.322], ["H", "2i", 0.0979, 0.3842, 0.9316], ["H", "2i", 0.2229, 0.5869, 0.0275], ["H", "2i", 0.2844, 0.903, 0.3575], ["H", "2i", 0.3036, 0.6261, 0.2428], ["H", "2i", 0.3179, 0.4879, 0.4109], ["Cu", "2i", 0.1612, 0.1419, 0.4468], ["C", "2i", 0.0068, 0.2268, 0.1056], ["C", "2i", 0.023, 0.159, 0.2041], ["C", "2i", 0.0955, 0.4742, 0.0113], ["C", "2i", 0.1085, 0.3974, 0.1162], ["C", "2i", 0.2195, 0.4157, 0.6591], ["C", "2i", 0.2199, 0.4932, 0.2284], ["C", "2i", 0.2301, 0.4172, 0.3232], ["C", "2i", 0.2949, 0.7261, 0.6467], ["C", "2i", 0.3156, 0.605, 0.7108], ["C", "2i", 0.3574, 0.0264, 0.6178], ["C", "2i", 0.3853, 0.9013, 0.6908], ["C", "2i", 0.4317, 0.6669, 0.8264], ["C", "2i", 0.4717, 0.1605, 0.1266], ["C", "2i", 0.4939, 0.0456, 0.195], ["O", "2i", 0.1348, 0.3316, 0.7218], ["O", "2i", 0.1652, 0.9383, 0.3327], ["O", "2i", 0.1791, 0.0113, 0.5695], ["O", "2i", 0.2387, 0.3643, 0.5546], ["O", "2i", 0.5033, 0.1342, 0.6061], ["F", "2i", 0.1806, 0.6725, 0.5365], ["F", "2i", 0.3573, 0.1056, 0.0162], ["F", "2i", 0.3998, 0.8804, 0.1467], ["F", "2i", 0.4597, 0.5612, 0.8947]], "relaxed_in": "r²SCAN+rVV10", "starting_structure": "a measured one from the Crystallography Open Database"}, "values": {"filled_shells": {"N 2p": {"electrons_per_atom": 3.6, "centre_eV": -5.03, "lower_mark_eV": -10.1, "upper_mark_eV": -1.6}, "H 1s": {"electrons_per_atom": 0.6, "centre_eV": -6.06, "lower_mark_eV": -10.0, "upper_mark_eV": -2.9}, "Cu 3d": {"electrons_per_atom": 9.3, "centre_eV": -1.94, "lower_mark_eV": -4.4, "upper_mark_eV": -0.7}, "C 2p": {"electrons_per_atom": 2.4, "centre_eV": -5.51, "lower_mark_eV": -10.0, "upper_mark_eV": -1.4}, "O 2p": {"electrons_per_atom": 4.8, "centre_eV": -3.92, "lower_mark_eV": -8.0, "upper_mark_eV": -1.1}, "F 2p": {"electrons_per_atom": 5.2, "centre_eV": -6.51, "lower_mark_eV": -9.6, "upper_mark_eV": -3.7}}, "shares_within_0.3_eV_of_the_valence_band_top_percent": {"O 2p": 40, "Cu 3d": 35, "N 2p": 9, "C 2p": 8, "F 2p": 1, "H 1s": 1, "the rest": 6}, "shares_within_0.3_eV_of_the_conduction_band_bottom_percent": {"Cu 3d": 61, "O 2p": 21, "N 2p": 7, "C 2p": 4, "H 1s": 1, "the rest": 7}, "shares_of_the_highest_filled_state_percent": {"O 2p": 40, "Cu 3d": 31, "N 2p": 11, "C 2p": 9, "H 1s": 1, "F 2p": 1, "the rest": 6}, "shares_of_the_lowest_empty_state_percent": {"Cu 3d": 62, "O 2p": 19, "N 2p": 6, "C 2p": 4, "H 1s": 1, "the rest": 8}, "other_spins_edge_below_the_valence_band_top_eV": 0.26, "other_spins_edge_above_the_conduction_band_bottom_eV": 1.47, "top_and_bottom_have_opposite_spins": true}, "ground_state": {"method": "r²SCAN+rVV10", "program": "our DFT code", "energy_above_hull_meV_per_atom": 275, "magnetic_order": "ferromagnetic", "kind_of_order_is_decided_in_this_method": false}, "notes_on_the_results": {"notes": ["What a shell has below the lowest energy that is counted, as in the 2s bands of N, O and F, is left out, so its count can be short. That limit may run through a band here, so the marks and centres of N 2p may depend on it.", "The remaining notes are on the crystal's structure and ground state.", "Its volume ends 5% smaller than in the measured structure from which it began. The calculation leaves out thermal and zero-point expansion.", "The magnetic order is undecided, since the lowest states are too close to rank with confidence.", "The gap depends on the order: in r²SCAN+rVV10 and on the same k-points, another state, with opposed spins and no net moment, has a gap that is 0.05 eV wider."]}, "run_times": {"this_property": ["Our DFT code, r²SCAN+rVV10 single point with density of states (66 atoms, 48 k-points, 280-point k-mesh for the density of states, spin-polarised): 7.9 min on 16 vCPUs (AMD EPYC)."]}}